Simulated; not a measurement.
{"fragment": "SiI2N(C(CH3)(NCH(CH3)2))(CH(CH3)2)", "formula": "SiC8H17N2I2", "face": "δ-Ni₂Si(100)", "about": "Part of a network of reactions for the thermal atomic layer deposition of Ni2Si on itself. The slab was cut from the crystal at rev-vdW-DF2's lattice (a = 5.016, b = 3.715, c = 7.040 Å), and is 6.9 Å thick, with its lowest 44% of atoms held and Ni outermost. In rev-vdW-DF2 it had the lowest surface energy, by only 1 to 3%, of 57 endings of 9 low-index faces that aren't polar, each in its smallest cell, at chemical potentials midway between those of the film's equilibria with its two neighbouring solids. In rev-vdW-DF2's tests of this slab with Cl, CO and an adatom, a finer k-mesh than the energies' moved an energy of adsorption by up to 0.007 eV (0.5%), a wider cell (where the site was the same) by 0.009 eV (0.7%), and more held layers by 0.07 eV (5.0%), where the percentages are of those energies' mean size. The film is taken to be this form of the crystal, though it may grow in another, or be amorphous.", "method": "Plane-wave PAW DFT. rev-vdW-DF2 made the structures and vibrations, from starts that learned potentials proposed, and r²SCAN+rVV10, optB88-vdW and RPBE are single points on those structures. optB88-vdW is close kin to rev-vdW-DF2, so their agreement shows little, and RPBE has no dispersion, so it binds large fragments too weakly. A star marks what is adsorbed. Each fragment is alone in its cell on a clean face, where a film that grows is crowded and rough. Energies are electronic, with no zero-point energy unless they say so. The slab is Ni72Si36, with its lowest 48 atoms held, in a cell of 1.57 nm² by 25 Å, with a dipole correction. Its k-mesh is 2×2 shifted for structures and 2×2 shifted for energies, which are extrapolated from a Gaussian smearing of 0.2 eV. Each energy had a search for lower electronic states. rev-vdW-DF2's also tested for a magnet, and the other methods have spin only where it found one. Free molecules and solids were relaxed in rev-vdW-DF2 too, in cells and meshes of their own, and each method has one cutoff for them and the slab. Atoms count as bonded within 1.22 times the sum of their covalent radii plus 0.1 Å, and hollows of different stacking aren't told apart. Wavenumbers are with the slab held still, so by the reduced mass the stretch of a bond to one of its atoms is too low, by up to about half where that atom is much the lighter.", "search": "The learned potential PET-MAD relaxed 112 starts, which were made by docking it at random sites. It then tried 96 changes to the lowest. Another learned potential relaxed 144 more starts. DFT relaxed 4 of the proposed structures.", "known_errors": ["Against 9 binding energies of H, O and small molecules on Ru, Rh and Ir, derived from measurements, the mean absolute error was 0.33 eV (29% of the mean size) in rev-vdW-DF2, 0.49 (43%) in r²SCAN+rVV10, 0.33 (29%) in optB88-vdW and 0.29 (25%) in RPBE. In rev-vdW-DF2, all of them were too strong. RPBE's error is mostly that of NH₃ and two alkanes, which it binds too weakly or not at all. In rev-vdW-DF2, 7 differences between them of over 0.2 eV (0.61 on average) were 25% off, and 100% had the right sign. So rev-vdW-DF2 missed our pass mark (0.2 eV and 25%, with differences under 50% off and 85% right in sign). Trends between faces are barely tested. No measured case had a halogen, a precursor or a large ligand, or was on Mo or a compound.", "A random 75 early fragments were searched again, about three times as hard and from another seed. In rev-vdW-DF2 that found a state over 0.1 eV lower (3% of a mean formation energy) in 6 of them, by at most 0.8 eV. The larger ones among them had had about 50 to 65 starts on PET-MAD, where later ones have 112."], "first_starts_that_became_something_else_on_PET-MAD": {"SiIN(C(CH3)(NCH(CH3)2))(CH(CH3)2)* + I*": 40, "SiN(C(CH3)(NCH(CH3)2))(CH(CH3)2)* + 2 I*": 21, "[CH3][CH]([CH3])[N]1[C]2([CH3])[N]([CH]([CH3])[CH3])[Si]12[I]* + I*": 12, "[CH3][CH]([CH3])[N]1[Si]2[N]([CH]([CH3])[CH3])[C]12[CH3]* + 2 I*": 5, "others": 3}, "formation_energy_eV": {"reaction": "8 CH4(g) + 2 NH3(g) + SiH4(g) + 2 HI(g) → SiI2N(C(CH3)(NCH(CH3)2))(CH(CH3)2)* + 13.5 H2(g)", "rev-vdW-DF2": 2.1, "r²SCAN+rVV10": 2.7, "optB88-vdW": 1.87, "RPBE": 6.68, "range": "4.81 eV, 144% of their mean size (0.83 eV without RPBE)", "signs": "agree"}, "in_rev-vdW-DF2": {"bonded": "N to 1 Ni; Si to 1 Ni and 1 Si; I to 1 Ni (×2)", "bonds_to_the_slab_Å": {"N6–Ni(s)": [1.99], "Si28–Ni(s)": [2.16], "Si28–Si(s)": [2.88], "I29–Ni(s)": [2.6], "I30–Ni(s)": [2.69]}, "own_bonds_Å": {"C1–C5": 1.51, "C5–N6": 1.3, "N6–C7": 1.5, "C7–C9": 1.53, "C7–C13": 1.53, "C5–N17": 1.42, "N17–C18": 1.51, "C18–C20": 1.53, "C18–C24": 1.53, "N17–Si28": 1.76, "Si28–I29": 2.75, "Si28–I30": 2.65}, "bader_charge_e": 0.01, "bader_charges_e": {"C1": 0.02, "C5": 0.96, "N6": -1.07, "C7": 0.29, "C9": 0.03, "C13": 0.02, "N17": -1.42, "C18": 0.31, "C20": 0.02, "C24": 0.0, "Si28": 1.4, "I29": -0.35, "I30": -0.33}, "work_function_eV": {"clean": 4.96, "with_it": 3.95}, "d_band_centre_of_the_bonded_atoms_when_clean_eV": -1.49, "largest_move_of_a_slab_atom_Å": 0.37, "wavenumbers_cm-1": "27 36 44 49 62 73 77 83 87 95 114 125 127 142 158 167 192 202 212 226 240 271 277 282 304 323 367 376 402 439 480 512 545 596 709 769 830 857 891 894 915 916 932 960 993 1016 1090 1104 1111 1119 1136 1144 1186 1292 1314 1321 1333 1340 1344 1349 1361 1365 1385 1406 1419 1422 1425 1431 1444 1447 1450 1451 1541 2746 2864 2895 2914 2939 2946 2952 2969 2981 3002 3003 3008 3011 3030 3035 3038 3097", "poses_and_their_eV_above_it_on_the_structures_mesh": [["N to 1 Ni; Si to 1 Ni and 1 Si; I to 1 Ni (×2)", 0.0], ["N to 1 Ni; Si to 1 Ni and 1 Si; I to 1 Ni (×2)", 0.08], ["C to 1 Ni; N to 1 Ni and 1 Si; N to 1 Ni; Si to 2 Ni; I to 2 Ni", 0.24]], "structure_Å": "C1 0.00 0.00 4.29; H2 -0.27 1.00 4.63; H3 0.83 -0.36 4.92; H4 -0.85 -0.68 4.46; C5 0.42 -0.09 2.85; N6 0.83 0.89 2.09; C7 0.91 2.29 2.64; H8 1.36 2.85 1.81; C9 1.89 2.45 3.80; H10 1.54 2.04 4.76; H11 2.85 1.97 3.55; H12 2.09 3.52 3.95; C13 -0.47 2.92 2.86; H14 -0.36 4.00 2.97; H15 -1.02 2.53 3.72; H16 -1.11 2.73 1.96; N17 0.40 -1.41 2.33; C18 1.60 -2.28 2.61; H19 1.67 -2.96 1.73; C20 1.44 -3.15 3.86; H21 1.44 -2.54 4.77; H22 0.51 -3.74 3.83; H23 2.28 -3.85 3.92; C24 2.88 -1.47 2.70; H25 2.90 -0.84 3.61; H26 3.74 -2.17 2.77; H27 3.03 -0.82 1.83; Si28 -0.98 -2.14 1.50; I29 -2.02 -4.41 2.64; I30 -3.04 -0.60 2.14; Ni(s) 1.32 0.97 0.17; Si(s) 0.26 -0.85 -0.75; Ni(s) -0.97 -2.75 -0.57; Ni(s) -2.33 -4.90 0.10; Ni(s) -4.07 -0.80 -0.33"}, "run_times": ["a search for a fragment's poses with the learned potential PET-MAD (138 atoms): 2,466 s on 16 vCPUs (Intel Xeon).", "relaxations with a learned potential, and not DFT (138 atoms): 39 s on one shared H100.", "rev-vdW-DF2 relaxation of a slab, 5 runs (108 to 138 atoms): 70 to 1,622 s each on 16 vCPUs (AMD EPYC, Intel Xeon).", "rev-vdW-DF2 single point on a slab, with a search for lower electronic states, 3 runs (108 to 138 atoms): 65 to 1,031 s each on 16 vCPUs (AMD EPYC, Intel Xeon).", "r²SCAN+rVV10 single point on a slab, with a search for lower electronic states, 2 runs (108 to 138 atoms): 272 to 452 s each on 16 vCPUs (AMD EPYC, Intel Xeon).", "optB88-vdW single point on a slab, with a search for lower electronic states, 2 runs (108 to 138 atoms): 68 to 76 s each on 16 vCPUs (AMD EPYC).", "RPBE single point on a slab, with a search for lower electronic states, 2 runs (108 to 138 atoms): 47 to 70 s each on 16 vCPUs (AMD EPYC).", "rev-vdW-DF2 force constants of an adsorbate by finite differences in the DFT code, 5 runs (138 atoms): 1,113 to 2,756 s each on 16 vCPUs (AMD EPYC, Intel Xeon)."]}